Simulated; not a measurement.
{"formula": "ScAgAuIn", "space_group": "F-43m", "property": "Mössbauer parameters", "of": {"nucleus": "197Au"}, "method": {"name": "r²SCAN", "program": "dft", "known_error": "In our tests on ten salts, and no alloy, its splittings missed the measured ones by 0.4 mm/s on average, and by as much where they were small."}, "notes": ["The parameters are for atoms at rest. They are calculated with harder PAW data than usual. Velocities are for the γ ray of 77.3 keV.", "The line was fitted to shifts from −1.47 to +2.45 mm/s, so one outside that range may be further off.", "The values leave out spin–orbit coupling."], "values": {"sites": {"Au": {"isomer_shift_mm_per_s": null, "quadrupole_splitting_mm_per_s": 0}}}, "structure": {"cell": {"a": 6.73}, "sites": [["Sc", "4a", 0, 0, 0], ["Ag", "4c", 0.25, 0.25, 0.25], ["Au", "4d", 0.75, 0.75, 0.75], ["In", "4b", 0.5, 0.5, 0.5]], "relaxed_in": "r²SCAN", "starting_structure": "a calculated one from the Alexandria database"}, "ground_state": {"method": "r²SCAN", "program": "dft", "energy_above_hull_meV_per_atom": 31, "magnetic_order": "none"}, "notes_on_the_results": {"notes": ["At Au the isomer shift comes out as +4.09 mm/s.", "By Löwdin's projections, Au's d orbitals hold 9.62 electrons. These counts move charge from anions to cations, so they compare only between sites with like neighbours, and to about 0.03 electron.", "The isomer shift is against a source in Pt, from the density at the nucleus by a straight line that is fitted to the measured shifts of 12 sites. It misses those by nearly a fifth of their range, so the shift isn't given as a value."]}, "run_times": {"this_property": ["r²SCAN single point with electric field gradients, 2 runs (4 atoms, 800 eV cutoff): 33 s (17×17×17 k-mesh) and 68 s (24×24×24 k-mesh) on 4 vCPUs (AMD EPYC).", "r²SCAN single point (4 atoms, 14×14×14 k-mesh): 13 s on 4 vCPUs (AMD EPYC).", "Together these used 7.6 vCPU-minutes."]}}